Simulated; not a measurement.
{"series": "Responses to fields and strains: ZrO2 with n Mg on cation sites and n Mo on cation sites, in a cell of 32 formula units, stress-free", "what_changes": "the number n", "about": "These values are gathered from the members' own records, and the series may have further members that aren't given here. A pair of members is compared in the methods that have both. The methods disagree on it if two put it in opposite orders, each by more than any stated margin, and it's otherwise too close to tell if one is within that margin. Signs are counted likewise. A percentage is null where the mean size is within the margin. Agreement between methods doesn't show that they're right.", "quantities": [{"quantity": "the polar phase's mean static permittivity", "methods_and_checks": ["DFT, for one domain at 0 K, from structures that the learned potential PET-MAD proposed. Each functional has its own relaxations. Against measurements, the static permittivity of stress-free cells in r²SCAN+rVV10 had errors of −31 to +145% (8 values) in HfO2 and its alloys and −11 to +27% (6 values) in ZrO2 and its alloys."], "members": [{"member": "n = 0 (Zr32O64)", "r²SCAN+rVV10": 25.0, "r²SCAN": 25.8, "PBEsol": 26.4, "LDA": 24.5, "HSE06": 24.8}, {"member": "n = 1 (Zr30MgMoO64)", "r²SCAN+rVV10": 26.6, "r²SCAN": 28.2, "PBEsol": 27.9, "LDA": 25.7, "HSE06": 26.6}, {"member": "n = 2 (Zr28Mg2Mo2O64)", "r²SCAN+rVV10": 27.1, "r²SCAN": 28.9, "PBEsol": 28.5, "LDA": 26.2, "HSE06": 28.0}], "agreement": {"margin": 0.3, "all methods": {"on_each_member's_sign": {"agree": 3, "disagree": 0}, "on_each_pair's_order": {"agree": 3, "disagree": 0}}, "r²SCAN against r²SCAN+rVV10": {"on_each_member's_sign": {"agree": 3, "disagree": 0}, "on_each_pair's_order": {"agree": 3, "disagree": 0}, "mean_difference": 1.4, "mean_absolute_difference_as_percent_of_the_mean_size": 5.3, "mean_absolute_difference_in_changes_between_members_as_percent_of_their_mean_size": 47.6}, "PBEsol against r²SCAN+rVV10": {"on_each_member's_sign": {"agree": 3, "disagree": 0}, "on_each_pair's_order": {"agree": 3, "disagree": 0}, "mean_difference": 1.37, "mean_absolute_difference_as_percent_of_the_mean_size": 5.2, "mean_absolute_difference_in_changes_between_members_as_percent_of_their_mean_size": 4.8}, "LDA against r²SCAN+rVV10": {"on_each_member's_sign": {"agree": 3, "disagree": 0}, "on_each_pair's_order": {"agree": 3, "disagree": 0}, "mean_difference": -0.767, "mean_absolute_difference_as_percent_of_the_mean_size": 2.9, "mean_absolute_difference_in_changes_between_members_as_percent_of_their_mean_size": 19.0}, "HSE06 against r²SCAN+rVV10": {"on_each_member's_sign": {"agree": 3, "disagree": 0}, "on_each_pair's_order": {"agree": 3, "disagree": 0}, "mean_difference": 0.233, "mean_absolute_difference_as_percent_of_the_mean_size": 1.4, "mean_absolute_difference_in_changes_between_members_as_percent_of_their_mean_size": 52.4}}}, {"quantity": "the polar phase's e33, in C/m²", "methods_and_checks": ["DFT, for one domain at 0 K, from structures that the learned potential PET-MAD proposed. Each functional has its own relaxations. Signs are for an axis along the polarisation, as counted from the fluorite structure. This quantity wasn't checked against measurements in HfO2 or ZrO2."], "members": [{"member": "n = 0 (Zr32O64)", "r²SCAN+rVV10": -1.66, "r²SCAN": -1.48, "PBEsol": -1.56, "LDA": -1.78, "HSE06": -1.41}, {"member": "n = 1 (Zr30MgMoO64)", "r²SCAN+rVV10": -1.89, "r²SCAN": -2.05, "PBEsol": -1.74, "LDA": -1.85, "HSE06": -1.78}, {"member": "n = 2 (Zr28Mg2Mo2O64)", "r²SCAN+rVV10": -1.95, "r²SCAN": -2.15, "PBEsol": -1.79, "LDA": -1.9, "HSE06": -1.99}], "agreement": {"margin": 0.015, "all methods": {"on_each_member's_sign": {"agree": 3, "disagree": 0}, "on_each_pair's_order": {"agree": 3, "disagree": 0}}, "r²SCAN against r²SCAN+rVV10": {"on_each_member's_sign": {"agree": 3, "disagree": 0}, "on_each_pair's_order": {"agree": 3, "disagree": 0}, "mean_difference": -0.06, "mean_absolute_difference_as_percent_of_the_mean_size": 9.8, "mean_absolute_difference_in_changes_between_members_as_percent_of_their_mean_size": 131.0}, "PBEsol against r²SCAN+rVV10": {"on_each_member's_sign": {"agree": 3, "disagree": 0}, "on_each_pair's_order": {"agree": 3, "disagree": 0}, "mean_difference": 0.137, "mean_absolute_difference_as_percent_of_the_mean_size": 7.5, "mean_absolute_difference_in_changes_between_members_as_percent_of_their_mean_size": 20.7}, "LDA against r²SCAN+rVV10": {"on_each_member's_sign": {"agree": 3, "disagree": 0}, "on_each_pair's_order": {"agree": 3, "disagree": 0}, "mean_difference": -0.01, "mean_absolute_difference_as_percent_of_the_mean_size": 3.8, "mean_absolute_difference_in_changes_between_members_as_percent_of_their_mean_size": 58.6}, "HSE06 against r²SCAN+rVV10": {"on_each_member's_sign": {"agree": 3, "disagree": 0}, "on_each_pair's_order": {"agree": 3, "disagree": 0}, "mean_difference": 0.107, "mean_absolute_difference_as_percent_of_the_mean_size": 7.3, "mean_absolute_difference_in_changes_between_members_as_percent_of_their_mean_size": 100.0}}}, {"quantity": "the polar phase's d33 with its plane clamped, in pm/V", "methods_and_checks": ["DFT, for one domain at 0 K, from structures that the learned potential PET-MAD proposed. Each functional has its own relaxations. Signs are for an axis along the polarisation, as counted from the fluorite structure. This quantity wasn't checked against measurements in HfO2 or ZrO2."], "members": [{"member": "n = 0 (Zr32O64)", "r²SCAN+rVV10": -4.43, "r²SCAN": -3.9, "PBEsol": -4.29, "LDA": -4.76, "HSE06": -3.56}, {"member": "n = 1 (Zr30MgMoO64)", "r²SCAN+rVV10": -5.23, "r²SCAN": -5.76, "PBEsol": -4.96, "LDA": -5.08, "HSE06": -4.84}, {"member": "n = 2 (Zr28Mg2Mo2O64)", "r²SCAN+rVV10": -5.54, "r²SCAN": -6.3, "PBEsol": -5.23, "LDA": -5.34, "HSE06": -5.6}], "agreement": {"margin": 0.05, "all methods": {"on_each_member's_sign": {"agree": 3, "disagree": 0}, "on_each_pair's_order": {"agree": 3, "disagree": 0}}, "r²SCAN against r²SCAN+rVV10": {"on_each_member's_sign": {"agree": 3, "disagree": 0}, "on_each_pair's_order": {"agree": 3, "disagree": 0}, "mean_difference": -0.253, "mean_absolute_difference_as_percent_of_the_mean_size": 12.0, "mean_absolute_difference_in_changes_between_members_as_percent_of_their_mean_size": 116.2}, "PBEsol against r²SCAN+rVV10": {"on_each_member's_sign": {"agree": 3, "disagree": 0}, "on_each_pair's_order": {"agree": 3, "disagree": 0}, "mean_difference": 0.24, "mean_absolute_difference_as_percent_of_the_mean_size": 4.7, "mean_absolute_difference_in_changes_between_members_as_percent_of_their_mean_size": 15.3}, "LDA against r²SCAN+rVV10": {"on_each_member's_sign": {"agree": 3, "disagree": 0}, "on_each_pair's_order": {"agree": 3, "disagree": 0}, "mean_difference": 0.00667, "mean_absolute_difference_as_percent_of_the_mean_size": 4.5, "mean_absolute_difference_in_changes_between_members_as_percent_of_their_mean_size": 47.7}, "HSE06 against r²SCAN+rVV10": {"on_each_member's_sign": {"agree": 3, "disagree": 0}, "on_each_pair's_order": {"agree": 3, "disagree": 0}, "mean_difference": 0.4, "mean_absolute_difference_as_percent_of_the_mean_size": 8.7, "mean_absolute_difference_in_changes_between_members_as_percent_of_their_mean_size": 83.8}}}, {"quantity": "the tetragonal phase's mean static permittivity", "methods_and_checks": ["DFT, for one domain at 0 K, from structures that the learned potential PET-MAD proposed. Each functional has its own relaxations. Against measurements, the static permittivity of stress-free cells in r²SCAN+rVV10 had errors of −31 to +145% (8 values) in HfO2 and its alloys and −11 to +27% (6 values) in ZrO2 and its alloys."], "members": [{"member": "n = 0 (Zr32O64)", "r²SCAN+rVV10": 48.7, "r²SCAN": 56.8, "PBEsol": 51.5, "HSE06": 52.3}, {"member": "n = 1 (Zr30MgMoO64)", "r²SCAN+rVV10": 44.1, "r²SCAN": 49.3, "PBEsol": 47.5, "LDA": 38.9, "HSE06": 46.3}, {"member": "n = 2 (Zr28Mg2Mo2O64)", "note": "In every method the tetragonal cell has distorted with the cell's own period, and only 61 to 75% of the Hf and Zr that could have eight bonds keep them. That can halve its permittivity. In r²SCAN+rVV10 the tetragonal cell would deform if it were wholly free, so its permittivity is only that of a held cell. The other methods weren't tested for that.", "PBEsol": 42.1, "LDA": 39.5, "HSE06": 38.8}]}, {"quantity": "the monoclinic phase's mean static permittivity", "methods_and_checks": ["DFT, for one domain at 0 K, from structures that the learned potential PET-MAD proposed. Each functional has its own relaxations. Against measurements, the static permittivity of stress-free cells in r²SCAN+rVV10 had errors of −31 to +145% (8 values) in HfO2 and its alloys and −11 to +27% (6 values) in ZrO2 and its alloys."], "members": [{"member": "n = 0 (Zr32O64)", "r²SCAN+rVV10": 19.8, "r²SCAN": 20.1, "PBEsol": 20.6, "LDA": 19.5, "HSE06": 19.2}, {"member": "n = 1 (Zr30MgMoO64)", "r²SCAN+rVV10": 20.5, "r²SCAN": 20.8, "PBEsol": 21.4, "LDA": 20.2, "HSE06": 20.0}, {"member": "n = 2 (Zr28Mg2Mo2O64)", "r²SCAN+rVV10": 21.5, "r²SCAN": 22.0, "PBEsol": 22.5, "LDA": 21.1, "HSE06": 21.4}], "agreement": {"margin": 0.2, "all methods": {"on_each_member's_sign": {"agree": 3, "disagree": 0}, "on_each_pair's_order": {"agree": 3, "disagree": 0}}, "r²SCAN against r²SCAN+rVV10": {"on_each_member's_sign": {"agree": 3, "disagree": 0}, "on_each_pair's_order": {"agree": 3, "disagree": 0}, "mean_difference": 0.367, "mean_absolute_difference_as_percent_of_the_mean_size": 1.8, "mean_absolute_difference_in_changes_between_members_as_percent_of_their_mean_size": 11.8}, "PBEsol against r²SCAN+rVV10": {"on_each_member's_sign": {"agree": 3, "disagree": 0}, "on_each_pair's_order": {"agree": 3, "disagree": 0}, "mean_difference": 0.9, "mean_absolute_difference_as_percent_of_the_mean_size": 4.4, "mean_absolute_difference_in_changes_between_members_as_percent_of_their_mean_size": 11.8}, "LDA against r²SCAN+rVV10": {"on_each_member's_sign": {"agree": 3, "disagree": 0}, "on_each_pair's_order": {"agree": 3, "disagree": 0}, "mean_difference": -0.333, "mean_absolute_difference_as_percent_of_the_mean_size": 1.6, "mean_absolute_difference_in_changes_between_members_as_percent_of_their_mean_size": 5.9}, "HSE06 against r²SCAN+rVV10": {"on_each_member's_sign": {"agree": 3, "disagree": 0}, "on_each_pair's_order": {"agree": 3, "disagree": 0}, "mean_difference": -0.4, "mean_absolute_difference_as_percent_of_the_mean_size": 1.9, "mean_absolute_difference_in_changes_between_members_as_percent_of_their_mean_size": 29.4}}}]}